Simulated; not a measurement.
{"material": "amorphous SiO₂/largely crystalline HfO₂ with an oxide layer of 50% Ga and 50% Gd", "family": "dipole layers between amorphous silica and largely crystalline hafnia", "design": {"dopant": "Ga", "codopant": "Gd", "share": 50}, "added_cations_1e14_per_cm2": {"Ga": 3.63, "Gd": 3.63}, "method": "Learned potentials made this structure. NEP89 quenched the two films, and PET-MAD relaxed them, and then, with every mass set to 25 u, melted the middle of the stack at 5000 K, held it at 3200 K for 4.5 ps, cooled it to 1400 K in 9 ps and then to 100 K, and relaxed it. r²SCAN in VASP at 420 eV (PAW, Γ point, dipole correction) then relaxed it for up to 12 steps, towards 0.12 eV/Å. Atoms tagged 0 stayed where the potentials put them, and those tagged 2 moved as one body. A threshold shift is the vacuum step of a blank, which is the same stack with a layer of HfO₂, less this stack's. The learned potential is poor for open 4f shells, so it melted Y in place of Gd, and only the DFT relaxation tells the two apart. There Gd is trivalent, with its 4f electrons held in the core, so their levels are left out of the gap. Our DFT code has no PAW file of Eu, Gd or Yb with 4f in the core, so VASP calculated these cells. The undoped ones are our DFT code's.", "check_against_measurements": "This method missed its check: for six elements, differences between mean shifts were 0.32 V off, where 0.25 was allowed and predicting no change gives 0.44. That supports a large change's direction, and not its size. The other quantities are unchecked. No measured shift was compared for Ga. Measured with Gd alone, in other stacks: about −0.35 V from a cap of unknown dose, though +0.11 V without the gate's silicon overlayer (Caraveo-Frescas et al., Applied Physics Letters, 2012).", "limits": "There is no silicon channel, gate metal or fixed charge, and the layer was put at the interface by hand. The potentials have no explicit long-range electrostatics. PET-MAD's energies favour large dipoles more than r²SCAN's do, so it probably exaggerates differences between layers. The slab's free faces can set its gap. The melt's height is fixed by an assumed volume for each oxide, which the added thickness mostly repeats.", "note": "This is one small glass. Its step scatters from glass to glass by 0.6 to 1.2 V, depending on the layer, so only the mean of many is a prediction. A state's shares are of its weight inside VASP's PAW spheres, and another division would give other shares.", "zero_of_the_shifts": "The blank only adds HfO₂ to HfO₂, which should shift nothing, yet its vacuum step lies 0.26 ± 0.05 V from that of the stack with no layer, for an unknown cause. So the zero of these shifts is unsure by about that much, and those from the blank were mostly more negative than the measured ones. This layer's mean shift is negative from the blank and positive from the stack with no layer, so the calculation doesn't show which way it moves a threshold.", "threshold_shift_of_all_cells_V": {"mean": -0.247, "standard_error": 0.072, "cells": 127, "mean_from_the_stack_with_no_layer": 0.017}, "r2SCAN": {"vacuum_step_hafnia_less_silica_eV": -0.944, "slab_gap_eV": 4.046, "highest_filled_state_shares": {"O": 0.92, "Si": 0.0, "Hf": 0.06, "Gd": 0.01, "Ga": 0.0}, "lowest_empty_state_shares": {"O": 0.32, "Si": 0.01, "Hf": 0.24, "Gd": 0.2, "Ga": 0.22}, "threshold_shift_V": -0.022, "largest_force_left_eV_per_angstrom": 0.482, "dopants": {"Ga": {"effective_coordination_number": 4.39, "oxygen_bond_angstrom": 1.909, "share_of_its_oxygens_on_Si": 0.27, "share_of_its_oxygens_on_Hf": 0.67}, "Gd": {"effective_coordination_number": 5.26, "oxygen_bond_angstrom": 2.315, "share_of_its_oxygens_on_Si": 0.53, "share_of_its_oxygens_on_Hf": 0.53}}, "Si_O_Si_bridges": 42, "oxygens_on_one_Si": 12, "O_O_bonds": 0}, "HSE06_on_that_structure": {"slab_gap_eV": 5.118}, "structure_from_the_learned_potentials": {"cell_angstrom": [10.5, 10.5, 29.0], "elements": "O Si Si Si O O O Si O O O O O O O Si O O Si Si O O Si O O Si O O Si O Si O Si O Si O O O Si O O O O O Si Si O O O Si O O O O Si O O Si O O O O O Si O Si O Si Si Si O O O O Hf O O O Hf Hf O Hf O Hf Hf O O Hf O O O O Hf O O O O Hf Hf O O O Hf O O Hf O O O O Hf O Hf Hf O O Hf Hf Hf O O O O O O O O O Hf O O Hf Hf Hf Hf O O O O Hf O O O O O O O O O Gd Gd O O O O Ga Ga O Gd Ga O O Gd Ga", "tags": "00010101100101010011101101110001011110000001000010010101011110101100010112121211111222221212111212222222112122211212121121221211112122121122211111111111111111111111", "positions_angstrom": [[7.743, 0.365, 5.681], [9.655, 6.299, 8.3], [7.18, 1.645, 6.556], [8.04, 6.625, 10.968], [1.966, 5.513, 5.883], [2.452, 3.352, 9.785], [10.245, 7.582, 7.515], [2.882, 9.582, 10.302], [2.855, 0.711, 10.537], [6.762, 8.245, 5.487], [7.498, 1.3, 8.134], [0.614, 2.133, 11.1], [8.402, 5.485, 7.649], [6.998, 0.041, 12.936], [0.429, 5.288, 8.222], [0.112, 1.268, 12.348], [3.124, 0.401, 6.908], [3.268, 7.054, 7.646], [1.553, 9.303, 12.846], [1.799, 4.758, 13.505], [6.73, 7.543, 10.52], [9.973, 4.476, 5.93], [5.154, 7.495, 10.884], [5.303, 9.546, 14.785], [5.882, 6.712, 7.474], [7.239, 3.794, 11.99], [7.278, 10.348, 10.278], [7.504, 2.272, 11.411], [1.796, 0.036, 7.778], [5.55, 1.588, 6.357], [4.544, 6.226, 8.232], [1.824, 8.878, 11.326], [3.195, 3.532, 8.324], [9.172, 6.731, 9.787], [9.723, 3.759, 13.778], [10.142, 2.16, 13.638], [7.585, 5.028, 10.996], [1.057, 1.199, 8.672], [6.973, 10.341, 8.683], [4.412, 6.795, 5.347], [4.245, 4.676, 7.85], [9.366, 8.758, 5.496], [4.045, 2.17, 8.433], [4.993, 6.985, 12.446], [7.913, 9.271, 6.076], [8.308, 4.665, 6.252], [7.144, 5.593, 5.448], [2.264, 9.379, 8.823], [2.807, 5.349, 12.403], [2.872, 6.86, 6.068], [5.365, 10.351, 8.325], [4.558, 6.384, 9.841], [7.734, 9.245, 7.725], [4.334, 8.894, 10.622], [6.051, 6.814, 5.862], [0.239, 4.692, 12.93], [7.751, 3.126, 6.226], [7.74, 0.681, 11.595], [1.382, 0.435, 12.902], [5.535, 1.593, 14.73], [0.237, 8.851, 13.649], [1.903, 3.441, 7.312], [8.478, 7.183, 12.406], [0.908, 4.65, 6.789], [10.07, 3.996, 15.359], [6.388, 0.248, 14.461], [0.64, 10.018, 6.806], [0.274, 8.526, 6.315], [4.538, 0.976, 7.475], [1.787, 1.871, 10.009], [1.712, 7.989, 5.678], [9.323, 0.375, 11.901], [0.911, 9.384, 18.146], [2.148, 5.741, 21.831], [9.775, 2.244, 19.433], [10.121, 2.246, 21.625], [5.667, 1.04, 17.612], [2.149, 9.242, 21.834], [7.473, 4.14, 17.658], [5.043, 5.716, 19.515], [10.332, 7.734, 15.791], [10.038, 5.772, 19.441], [2.238, 3.294, 13.983], [3.614, 9.24, 23.232], [6.279, 0.497, 22.13], [7.394, 2.248, 21.832], [4.866, 5.746, 21.648], [6.279, 7.495, 22.13], [1.7, 5.746, 14.828], [4.909, 0.494, 23.604], [3.185, 1.863, 19.18], [7.725, 3.997, 23.648], [9.86, 9.22, 19.458], [8.977, 5.695, 17.402], [0.81, 3.951, 19.969], [7.391, 9.247, 21.835], [0.908, 2.236, 17.936], [3.614, 2.24, 23.232], [8.871, 2.245, 23.212], [10.164, 7.496, 23.579], [7.723, 0.498, 23.647], [10.12, 5.744, 21.625], [3.613, 5.74, 23.23], [4.866, 9.246, 21.648], [8.805, 9.216, 17.626], [0.177, 5.841, 16.126], [2.466, 7.49, 23.648], [5.919, 0.467, 20.023], [2.466, 3.99, 23.648], [4.91, 7.492, 23.605], [1.035, 0.49, 22.113], [7.084, 3.885, 15.784], [2.161, 7.784, 18.302], [1.034, 3.99, 22.11], [5.47, 3.514, 17.648], [2.466, 0.49, 23.653], [7.566, 0.324, 17.589], [8.871, 5.744, 23.212], [5.155, 3.427, 15.628], [6.085, 3.944, 20.011], [10.165, 3.992, 23.58], [8.732, 0.446, 19.466], [10.162, 0.495, 23.58], [4.91, 3.994, 23.606], [6.12, 7.493, 20.093], [4.867, 2.247, 21.649], [3.4, 9.809, 18.416], [3.466, 4.653, 18.997], [5.14, 2.228, 19.285], [1.814, 0.06, 15.858], [2.149, 2.239, 21.834], [7.646, 7.495, 17.5], [1.034, 7.491, 22.11], [8.87, 9.245, 23.212], [5.074, 9.121, 19.501], [7.393, 5.746, 21.833], [3.789, 7.409, 19.302], [8.857, 4.089, 19.426], [7.724, 7.495, 23.647], [6.279, 3.996, 22.131], [10.12, 9.245, 21.625], [8.859, 7.403, 19.399], [0.728, 0.574, 20.025], [0.866, 7.502, 19.972], [3.424, 2.337, 16.256], [7.381, 7.46, 15.578], [5.69, 3.835, 12.411], [6.382, 5.945, 18.0], [8.226, 3.943, 13.276], [4.338, 7.504, 14.671], [1.362, 2.175, 15.549], [2.695, 8.745, 13.857], [4.657, 5.219, 14.707], [8.354, 2.225, 17.788], [6.246, 9.007, 17.869], [1.357, 8.809, 15.397], [4.548, 5.147, 12.806], [7.651, 0.062, 15.484], [4.052, 0.236, 16.313], [2.189, 3.415, 18.885], [2.82, 7.939, 16.361], [1.066, 5.976, 17.905], [8.642, 8.4, 14.129], [1.916, 0.498, 18.623]]}, "structure_after_r2SCAN": {"cell_angstrom": [10.5, 10.5, 29.0], "elements": "O Si Si Si O O O Si O O O O O O O Si O O Si Si O O Si O O Si O O Si O Si O Si O Si O O O Si O O O O O Si Si O O O Si O O O O Si O O Si O O O O O Si O Si O Si Si Si O O O O Hf O O O Hf Hf O Hf O Hf Hf O O Hf O O O O Hf O O O O Hf Hf O O O Hf O O Hf O O O O Hf O Hf Hf O O Hf Hf Hf O O O O O O O O O Hf O O Hf Hf Hf Hf O O O O Hf O O O O O O O O O Gd Gd O O O O Ga Ga O Gd Ga O O Gd Ga", "tags": "00010101100101010011101101110001011110000001000010010101011110101100010112121211111222221212111212222222112122211212121121221211112122121122211111111111111111111111", "positions_angstrom": [[7.743, 0.365, 5.681], [9.655, 6.299, 8.3], [7.18, 1.645, 6.556], [7.946, 6.592, 10.889], [1.966, 5.513, 5.883], [2.466, 3.377, 9.783], [10.245, 7.582, 7.515], [2.809, 9.611, 10.349], [2.826, 0.746, 10.556], [6.762, 8.245, 5.487], [7.498, 1.3, 8.134], [0.598, 2.194, 11.032], [8.402, 5.485, 7.649], [7.101, 0.046, 12.853], [0.429, 5.288, 8.222], [-0.046, 1.328, 12.195], [3.124, 0.401, 6.908], [3.268, 7.054, 7.646], [1.54, 9.456, 13.034], [1.362, 4.775, 13.161], [6.652, 7.572, 10.525], [9.973, 4.476, 5.93], [5.074, 7.507, 10.871], [5.324, 9.459, 14.475], [5.882, 6.712, 7.474], [6.929, 3.793, 11.723], [7.2, 10.275, 10.254], [7.346, 2.259, 11.245], [1.796, 0.036, 7.778], [5.55, 1.588, 6.357], [4.544, 6.226, 8.232], [1.762, 9.051, 11.478], [3.195, 3.532, 8.324], [9.123, 6.756, 9.76], [9.292, 3.769, 13.487], [9.675, 2.168, 13.347], [7.442, 5.017, 10.778], [1.057, 1.199, 8.672], [6.973, 10.341, 8.683], [4.412, 6.795, 5.347], [4.245, 4.676, 7.85], [9.366, 8.758, 5.496], [4.045, 2.17, 8.433], [4.83, 6.912, 12.388], [7.913, 9.271, 6.076], [8.308, 4.665, 6.252], [7.144, 5.593, 5.448], [2.264, 9.379, 8.823], [2.434, 5.408, 12.136], [2.872, 6.86, 6.068], [5.365, 10.351, 8.325], [4.514, 6.381, 9.831], [7.734, 9.245, 7.725], [4.248, 8.895, 10.634], [6.051, 6.814, 5.862], [-0.203, 4.655, 12.579], [7.751, 3.126, 6.226], [7.703, 0.695, 11.474], [1.115, 0.576, 13.054], [5.319, 1.512, 14.356], [0.209, 8.829, 13.748], [1.903, 3.441, 7.312], [8.379, 7.074, 12.357], [0.908, 4.65, 6.789], [9.67, 3.914, 15.065], [6.304, 0.242, 14.285], [0.64, 10.018, 6.806], [0.274, 8.526, 6.315], [4.538, 0.976, 7.475], [1.788, 1.901, 9.99], [1.712, 7.989, 5.678], [9.302, 0.37, 11.588], [0.434, 8.882, 17.669], [1.771, 5.447, 21.421], [9.381, 1.99, 19.069], [9.744, 1.952, 21.214], [5.175, 0.782, 17.221], [1.772, 8.947, 21.424], [7.045, 3.885, 17.432], [4.626, 5.398, 19.15], [9.746, 7.543, 15.62], [9.647, 5.478, 19.091], [1.814, 3.303, 13.599], [3.237, 8.946, 22.821], [5.902, 0.203, 21.72], [7.017, 1.954, 21.422], [4.489, 5.452, 21.237], [5.902, 7.201, 21.72], [1.167, 5.706, 14.498], [4.532, 0.2, 23.194], [2.752, 1.553, 18.621], [7.348, 3.703, 23.238], [9.472, 8.931, 19.087], [8.531, 5.45, 17.121], [0.414, 3.694, 19.634], [7.014, 8.953, 21.425], [0.368, 2.198, 17.533], [3.237, 1.946, 22.822], [8.494, 1.951, 22.802], [9.786, 7.202, 23.169], [7.346, 0.204, 23.237], [9.743, 5.45, 21.214], [3.236, 5.446, 22.819], [4.489, 8.952, 21.238], [8.29, 8.965, 17.389], [-0.256, 5.681, 15.855], [2.089, 7.196, 23.238], [5.595, 0.172, 19.558], [2.089, 3.696, 23.237], [4.533, 7.198, 23.195], [0.657, 0.196, 21.702], [6.756, 3.666, 15.55], [1.815, 7.408, 18.051], [0.657, 3.696, 21.7], [5.038, 3.249, 17.303], [2.089, 0.196, 23.242], [7.069, 0.06, 17.501], [8.494, 5.45, 22.802], [4.847, 3.254, 15.287], [5.714, 3.652, 19.605], [9.788, 3.698, 23.17], [8.385, 0.165, 19.203], [9.785, 0.201, 23.17], [4.533, 3.7, 23.196], [5.775, 7.204, 19.676], [4.49, 1.953, 21.239], [2.948, 9.397, 18.149], [3.06, 4.344, 18.636], [4.684, 1.95, 18.867], [1.34, 0.021, 16.04], [1.772, 1.945, 21.424], [7.218, 7.219, 17.267], [0.657, 7.197, 21.7], [8.493, 8.951, 22.802], [4.635, 8.808, 19.129], [7.016, 5.452, 21.423], [3.432, 7.071, 19.044], [8.47, 3.834, 19.122], [7.347, 7.201, 23.236], [5.902, 3.702, 21.72], [9.742, 8.951, 21.214], [8.479, 7.124, 19.08], [0.381, 0.247, 19.518], [0.479, 7.214, 19.626], [3.08, 2.165, 15.716], [6.822, 7.254, 15.306], [5.345, 3.852, 11.949], [5.909, 5.682, 17.613], [7.765, 3.99, 13.108], [4.516, 7.374, 14.639], [0.95, 2.125, 15.168], [2.789, 9.189, 14.002], [4.367, 5.042, 14.426], [7.806, 1.96, 17.637], [5.744, 8.699, 17.469], [0.873, 8.686, 15.589], [4.163, 5.082, 12.537], [7.459, 0.065, 15.419], [3.656, 0.051, 15.746], [1.75, 3.138, 18.51], [2.381, 7.624, 16.116], [0.678, 5.656, 17.597], [8.345, 8.346, 14.048], [1.502, 0.132, 18.03]]}, "run_times": ["melt and quench of 2 cells with the learned potential PET-MAD, 64 runs (164 atoms): 2,057 to 6,006 s each on 4 vCPUs (AMD EPYC, Intel Xeon).", "r²SCAN relaxation in VASP, 128 runs (164 atoms): 803 to 10,857 s each on 16 vCPUs (AMD EPYC, Intel Xeon).", "HSE06 single point in VASP, 4 runs (164 atoms): 1,574 to 2,315 s each on 16 vCPUs (AMD EPYC, Intel Xeon)."]}